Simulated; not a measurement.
{"formula": "Na3AuIn2", "space_group": "Fd-3m", "property": "Bader charges", "method": {"name": "r²SCAN, with Bader's analysis of the density", "program": "our DFT code", "known_error": "In our tests on over 100 crystals, our DFT code's and VASP's mean charges of an element differed by 0.01 e in the median, and by about 0.3 e at most, in perchlorates, where our DFT code's match a calculation with all the electrons."}, "notes": ["A Bader charge is not an oxidation state: in a salt it's usually smaller, and in an alloy it also counts how the atoms share the space.", "Our own script averages the atoms' charges, and gives any maximum of the density on a bond between two like atoms of a non-metal or metalloid to those atoms.", "Electrons between the atoms, as in an electride, count as an atom's unless the density has a maximum there.", "The values leave out spin–orbit coupling."], "values": {"mean_charges_e": {"Na": 0.75, "Au": -1.21, "In": -0.51}, "mean_basin_volumes_Å3": {"Na": 12.5, "Au": 31.4, "In": 42.7}}, "structure": {"origin_choice": 2, "cell": {"a": 13.513}, "sites": [["Na", "48f", 0.4198, 0.125, 0.125], ["Au", "16c", 0, 0, 0], ["In", "32e", 0.2083, 0.2083, 0.2083]], "relaxed_in": "r²SCAN", "starting_structure": "a measured one from the Crystallography Open Database"}, "ground_state": {"method": "r²SCAN", "program": "our DFT code", "energy_above_hull_meV_per_atom": 4, "magnetic_order": "none"}, "run_times": {"this_property": ["Our DFT code, r²SCAN single point with Bader charges (24 atoms, 6×6×6 k-mesh): 20 s on 16 vCPUs (AMD EPYC)."]}}